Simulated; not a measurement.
{"formula": "Y6Se5", "space_group": "C2/m", "property": "orbital make-up of the electronic states", "method": {"name": "r²SCAN+rVV10, with Löwdin's projections of the states", "program": "our DFT code", "known_error": "In our tests on 61 crystals, our DFT code and VASP agreed within 0.05 eV on a centre and 1 point on a share nine times in ten, but another choice of orbitals often changes a share by 10 to 60% of itself, and typically moves a centre by 0.1 eV, or by 0.3 for an early metal's d and 0.7 for a metal's p."}, "notes": ["Our DFT code projects the states on free atoms' orbitals, made orthogonal by Löwdin's method, and our own script averages over energy, so counts and shares are approximate.", "A shell's centre is the mean energy of the middle 80% of its filled states, over all its element's atoms, and its marks are the means around their 10% and 90% points. Its count includes its share of the bonds, so a formally empty shell has one too.", "Energies are from the Fermi level, and states are counted down to −17 eV. A shell may have gaps between its marks, so its centre is a mean and needn't be a level. Weight in a distant band can pull a mark far out, and the centre too.", "Densities of states are of both spins, and are converged to about 5%, except beside narrow peaks and in dips. Those at the Fermi level are averaged over about 0.1 eV, so beside a steep edge they take in its tail.", "The rest of the states lies in shells that aren't named, such as most elements' outer s, or in no orbital, as between the atoms. Most metals' empty p shells aren't projected on, so their neighbours' counts and shares take in part of that weight.", "The d shell of Y is wide enough to take in part of the neighbours' states, so its weight in the filled states and at the Fermi level can be too high.", "These states are calculated without spin–orbit coupling, which would split Se 4p."], "structure": {"cell": {"a": 6.959, "b": 12.054, "c": 6.958, "beta": 109.66}, "sites": [["Y", "4i", 0.2543, 0, 0.7513], ["Y", "8j", 0.2447, 0.3355, 0.7441], ["Se", "2a", 0, 0, 0], ["Se", "4g", 0, 0.3286, 0], ["Se", "4h", 0, 0.1651, 0.5]], "relaxed_in": "r²SCAN+rVV10", "starting_structure": "a calculated one from the Alexandria database"}, "values": {"filled_shells": {"Y 4d": {"electrons_per_atom": 2.2, "centre_eV": null, "lower_mark_eV": null, "upper_mark_eV": -0.3}, "Se 4p": {"electrons_per_atom": 4.5, "centre_eV": -5.23, "lower_mark_eV": -6.4, "upper_mark_eV": -4.3}}, "states_at_the_fermi_level_per_eV_per_atom": 0.5, "mean_states_per_eV_per_atom_in_ranges_from_the_fermi_level": {"−1.5 to 0 eV": 0.42, "−0.3 to 0 eV": 0.42, "0 to 0.3 eV": 0.59, "0 to 1.5 eV": 0.68}, "shares_at_the_fermi_level_percent": {"Y 4d": 85, "Se 4p": 6, "the rest": 9}, "states_at_the_fermi_level_per_eV_per_atom_of_its_element": {"Y 4d": 0.78, "Se 4p": 0.069}}, "ground_state": {"method": "r²SCAN+rVV10", "program": "our DFT code", "energy_above_hull_meV_per_atom": 10, "magnetic_order": "none"}, "notes_on_the_results": {"notes": ["Part of Y 4d lies far down, among the s bands, which pull its lower mark down to −9.9 eV, and can pull its centre too, which comes out at −3.23 eV, so neither is given as a value.", "Within 1.5 eV of the Fermi level the density of states, per eV and atom and averaged over about 0.1 eV, is highest (0.96) at the upper end of that range. Within 1.5 eV of the Fermi level it is lowest (0.25) at −1.20 eV."]}, "run_times": {"this_property": ["Our DFT code, r²SCAN+rVV10 single point with density of states (11 atoms, 6×6×6 k-mesh, 1,440-point k-mesh for the density of states): 54 s on 16 vCPUs (AMD EPYC)."]}}